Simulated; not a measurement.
{"material": "amorphous Si₆₁La₃₀B₉ oxide", "nominal_atomic_percent": {"B": 3.21, "La": 10.7, "O": 64.35, "Si": 21.75}, "how_its_cells_were_made": "The learned potential PET-MAD-S 1.6 cooled 6 melts of about 101 atoms (starting temperature 3700 to 4500 K) at 100 to 120 K/ps, with its pressure corrected to DFT's, to 45% of their starting temperature, and then to 300 K in a few ps. VASP, in r²SCAN+rVV10 without spin, then relaxed each glass's atoms and volume at 0 K. Springs kept the hot anions from pairing. So fast a quench leaves more disorder than a real glass has, and the composition may really crystallise or unmix.", "cell": "Number 1 of 6. One cell's values scatter about the glass's.", "atoms_in_the_cell": {"B": 3, "La": 11, "O": 65, "Si": 22}, "structure": {"method": "A learned potential's quench, last relaxed in r²SCAN+rVV10 by our DFT code.", "cubic_cell_side_angstrom": 11.208, "positions_angstrom": {"B": [[0.03, 1.64, 9.93], [0.26, 10.81, 5.01], [5.12, 7.66, 6.3]], "La": [[5.81, 8.71, 9.17], [7.03, 5.49, 7.04], [10.25, 7.73, 4.84], [9.08, 1.13, 4.36], [0.11, 9.99, 10.89], [1.01, 1.7, 6.83], [0.23, 5.13, 9.05], [1.05, 1.43, 2.12], [8.27, 7.42, 0.37], [1.72, 8.58, 7.49], [2.97, 5.0, 2.14]], "O": [[0.32, 0.93, 4.49], [4.21, 5.02, 9.21], [9.37, 9.13, 7.07], [2.21, 6.22, 7.97], [7.68, 10.71, 5.88], [3.0, 2.6, 5.69], [8.13, 0.48, 11.09], [5.87, 8.93, 6.74], [7.85, 5.61, 1.71], [10.81, 5.2, 4.47], [2.59, 6.17, 0.17], [9.64, 0.73, 2.1], [3.22, 6.46, 3.72], [1.33, 7.77, 5.14], [4.96, 4.29, 0.36], [7.41, 3.23, 2.92], [5.86, 6.71, 10.6], [4.5, 10.77, 2.19], [9.83, 0.63, 6.66], [3.7, 9.69, 8.48], [3.49, 8.59, 0.94], [9.19, 9.56, 0.99], [10.45, 10.03, 4.53], [6.0, 6.83, 5.65], [9.61, 8.81, 9.74], [9.85, 3.82, 2.36], [4.82, 7.02, 7.73], [10.38, 6.49, 0.07], [3.49, 0.18, 10.5], [0.99, 8.03, 1.24], [1.19, 3.5, 3.18], [8.21, 3.39, 0.35], [3.25, 1.04, 8.02], [1.9, 10.58, 1.65], [11.2, 4.1, 6.88], [5.4, 1.62, 0.35], [1.75, 8.39, 10.05], [1.32, 10.79, 8.87], [3.01, 9.09, 3.54], [0.58, 5.63, 2.11], [9.09, 5.74, 6.16], [5.19, 2.72, 7.27], [0.46, 1.24, 11.15], [5.84, 10.16, 10.91], [4.78, 3.09, 2.49], [9.21, 4.66, 9.35], [5.25, 0.25, 6.46], [10.18, 0.78, 9.46], [8.05, 10.92, 8.49], [9.93, 7.41, 2.54], [6.67, 4.44, 9.58], [1.1, 10.52, 6.05], [5.59, 0.78, 9.07], [8.03, 2.29, 9.19], [6.05, 1.22, 3.78], [10.74, 7.2, 7.93], [3.8, 8.03, 5.83], [5.79, 9.94, 4.3], [0.52, 2.62, 9.15], [7.93, 7.33, 8.44], [4.1, 4.9, 6.58], [5.54, 3.57, 4.9], [7.25, 10.79, 2.26], [2.89, 2.72, 0.91], [9.26, 3.19, 5.3]], "Si": [[8.57, 0.82, 9.59], [5.41, 5.2, 10.3], [4.32, 3.39, 6.03], [5.86, 10.96, 3.05], [4.46, 2.8, 0.89], [11.15, 4.48, 3.08], [11.03, 6.92, 1.48], [8.84, 10.68, 7.07], [3.2, 9.74, 2.08], [2.84, 7.79, 4.51], [10.07, 4.48, 5.8], [2.3, 7.73, 0.2], [3.73, 5.79, 7.87], [2.9, 10.97, 9.04], [5.12, 0.33, 10.6], [8.1, 3.71, 9.97], [6.1, 10.24, 5.85], [4.86, 1.2, 7.7], [8.31, 4.1, 1.82], [5.97, 2.82, 3.53], [9.41, 8.03, 8.35], [8.58, 11.0, 1.3]]}}, "density": {"method": "The volume that VASP's r²SCAN+rVV10 gave after the learned potential's quench.", "known_error": "It was 4% from the measured density (root mean square) in 45 oxide glasses and dense films.", "g_per_cm3": 3.8}, "thermal_conductivity": {"method": "Calculated by the harmonic theory of Allen and Feldman, in r²SCAN+rVV10 without spin, by our plane-wave PAW DFT code. That relaxed the cell's atoms again at its volume, to 0.003 eV/Å, and found its force constants by perturbation theory, at 500 eV and Γ. They were interpolated to 4×4×4 wavevectors, with the long-ranged forces of the Born charges. A mode's diffusivity sums its couplings to the others by the heat flux, and we gave that sum's delta function a Gaussian's standard deviation of 1.3 meV, which is four spacings of the lower half of the modes. The modes have Bose–Einstein statistics, and the structure is frozen at every temperature. Anharmonicity, the long free paths of sound waves, any electrons' heat and a film's interfaces are left out.", "known_error": "It usually reads low, and it failed its check on films. For about 55 bulk oxide glasses at room temperature, it gave a median 0.8 of the measured value, and 0.65 to 1.1 for eight in ten. About a quarter of those were measured as diffusivities, which we multiplied by our own heat capacities. For 19 oxide and nitride films the median was 0.8 too, but that range was 0.5 to 1.6, and it predicted the changes between one laboratory's films no better than assuming none. In–Zn and In–Ga–Zn oxides read 0.45 to 0.75, and no oxide of Hf or Zr could be checked. Other temperatures are nearly unchecked, and the cold values can be much lower still, as Si₃N₄'s was at 100 K.", "cautions": ["Some of these results are doubtful; see the notes after them."], "at_300_k_w_per_m_k": 0.665, "along_x_y_and_z_at_300_k_w_per_m_k": [0.573, 0.663, 0.76], "by_temperature_w_per_m_k": {"100 K": 0.366, "150 K": 0.485, "200 K": 0.566, "250 K": 0.623, "300 K": 0.665, "400 K": 0.723, "500 K": 0.76, "600 K": 0.783}, "notes_on_the_results": {"cautions": ["In this cell, some interpolated modes away from Γ are imaginary, and are left out."]}}, "dielectric_response": {"method": "Perturbation theory in r²SCAN+rVV10 by our DFT code, on a shifted 2×2×2 mesh, with the ions' part from the harmonic modes at Γ. One soft mode can dominate that part in a cell.", "known_error": "These weren't themselves checked against measurements. In 356 oxide cells both constants were a median 2% above those of a method in VASP, whose static constant erred by about 25% against measured oxides. That one was 1.6 to 1.8 times too high for five of nine films with much La or Zr, and only 0.4 to 0.6 of the four highest measured constants, those of Nb₂O₅, SrTa₂O₆, LaLuO₃ and a bismuth borate.", "electronic_dielectric_constant": 2.87, "static_dielectric_constant": 10.2, "mean_born_charges_e": {"B": 2.32, "La": 3.93, "O": -1.89, "Si": 3.29}}, "run_times": ["r²SCAN+rVV10 relaxation, perturbation theory with a field and Allen–Feldman sums in our DFT code (101 atoms): 700 s on 16 vCPUs (AMD EPYC)."]}